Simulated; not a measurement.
{"conductor": "Ir (fcc)", "boundary": "Σ3 (22-1)/(001)[1-10] asymmetric tilt boundary", "disorientation_deg": 60.0, "series": ["The resistance of grain boundaries in Ir (fcc): the misorientation of the (111) twin, on other planes through [1-10]", "The resistance of the Σ3 (22-1)/(001)[1-10] asymmetric tilt boundary in cubic conductors"], "method": "Landauer transmission at zero bias between two semi-infinite perfect crystals, from plane-wave PAW DFT in our DFT code, in r²SCAN, PBEsol, LAK (the meta-GGA of Lebeda, Aschebrock and Kümmel) and PBEsol+SOC (with spin–orbit coupling), all on one structure. The junction's potential comes from a slab of 78 atoms, with about 15 Å or more of each crystal, k-points that span 38 Å or more, a Gaussian smearing of 0.1 eV and no search for lower electronic states. The program then solved that slab again with Fermi–Dirac occupations at 300 K, on k-points that it chose for an error of 1% in the resistance (290 inequivalent ones in r²SCAN, where the table of runs counts the first run's). Each crystal's potential comes from a bulk run of its own. The plane waves fade out smoothly around 570 eV in r²SCAN, 330 eV in PBEsol, 570 eV in LAK and 330 eV in PBEsol+SOC. The conductance per area, G, is averaged over the electrons' energies at 300 K, with the atoms at rest, and is summed over 527 inequivalent k-points in r²SCAN, which the program refined. With G₁ and G₂ the perfect crystals' ballistic conductances, the specific resistance is 1/G − (1/G₁ + 1/G₂)/2, a formula that takes the arriving electrons' directions to be randomised. 1 fΩ m² is 10⁻¹⁵ Ω m².", "structure_found_by": "The clean boundary is flat, ordered and at 0 K. 1,334 trials on interatomic potentials, ranked by the learned potential PET-MAD, proposed its forms. r²SCAN relaxed the best in a periodic bicrystal, whose boundaries are about 13 Å apart, and this is the lowest that ended soundly, or the simplest that ties with it. It was then set between two perfect crystals at r²SCAN's lattice, which were held at the offset of that bicrystal's grains, and r²SCAN relaxed the 20 Å between them again, in a slab with about 7 Å or more of each.", "tests": "On 15 ordered grain boundaries in 11 conductors, 25 Å of each crystal in the slab changed the resistance by at most 0.5%. Relaxing a region about 10 Å thicker around each of those boundaries changed its resistance by at most 2%. As a second code, SIESTA with TBtrans repeated 200 of our smaller ordered boundaries in PBEsol, on the same structures and by the same formula. Of those, 95 had a guest, and 183 were drawn at random. It gave no result on 2 more. Our DFT code's whole resistance differed from SIESTA's by a median 1.3%, and by at most 20%.", "lab_check": "This method missed its lab check. As a share of what measured polycrystals show for each boundary crossed, which is itself uncertain by up to twofold, the median resistance of clean coincidence boundaries was about 90% in Al, 20% in Cu and 20% in Ni. Against less certain measurements it was about 50% in Au and 80% in Mo. Aluminium's coherent twin resisted 9 times as much as in its one measurement, in each of two programs. Earlier studies by this method missed too, as real boundaries in bulk metals resisted more than the calculated ones.", "results": {"r²SCAN": {"specific_resistance_fOhm_m2": 0.485, "conductance_per_fOhm_m2": 1.013, "perfect_crystal's_ballistic_conductance_per_fOhm_m2": {"lower grain": 1.96, "upper grain": 2.03}, "percent_of_channels_reflected": {"lower grain": 48.2, "upper grain": 50.1}, "percent_that_must_reflect_for_want_of_a_channel_at_the_same_wavevector_of_this_cell": {"lower grain": 7.0, "upper grain": 10.0}, "program's_estimate_of_the_k_sum's_error_in_the_conductance_percent": 0.7}, "PBEsol": {"specific_resistance_fOhm_m2": 0.477, "conductance_per_fOhm_m2": 1.026, "perfect_crystal's_ballistic_conductance_per_fOhm_m2": {"lower grain": 1.98, "upper grain": 2.05}, "percent_of_channels_reflected": {"lower grain": 48.1, "upper grain": 49.8}, "percent_that_must_reflect_for_want_of_a_channel_at_the_same_wavevector_of_this_cell": {"lower grain": 7.0, "upper grain": 10.0}, "program's_estimate_of_the_k_sum's_error_in_the_conductance_percent": 0.7}, "LAK": {"specific_resistance_fOhm_m2": 0.505, "conductance_per_fOhm_m2": 0.9853, "perfect_crystal's_ballistic_conductance_per_fOhm_m2": {"lower grain": 1.93, "upper grain": 2.0}, "percent_of_channels_reflected": {"lower grain": 48.9, "upper grain": 50.6}, "percent_that_must_reflect_for_want_of_a_channel_at_the_same_wavevector_of_this_cell": {"lower grain": 7.0, "upper grain": 10.0}, "program's_estimate_of_the_k_sum's_error_in_the_conductance_percent": 0.7}, "PBEsol+SOC": {"specific_resistance_fOhm_m2": 0.527, "conductance_per_fOhm_m2": 0.9496, "perfect_crystal's_ballistic_conductance_per_fOhm_m2": {"lower grain": 1.87, "upper grain": 1.93}, "percent_of_channels_reflected": {"lower grain": 49.3, "upper grain": 50.7}, "percent_that_must_reflect_for_want_of_a_channel_at_the_same_wavevector_of_this_cell": {"lower grain": 7.0, "upper grain": 10.0}, "program's_estimate_of_the_k_sum's_error_in_the_conductance_percent": 0.8}}, "range_across_methods_as_percent_of_their_mean": 9.9, "resistivity_that_one_such_boundary_across_a_line_every_10_nm_would_add_uOhm_cm": {"r²SCAN": 4.85, "PBEsol": 4.77, "LAK": 5.05, "PBEsol+SOC": 5.27}, "copper_calculated_likewise": {"boundary": "Σ3 (22-1)/(001)[1-10] asymmetric tilt boundary", "specific_resistance_fOhm_m2": {"r²SCAN": 0.126, "PBEsol": 0.126, "LAK": 0.128}, "this_boundary's_over_that": {"r²SCAN": 3.8, "PBEsol": 3.8, "LAK": 3.9}}, "the_boundary": {"about": "In r²SCAN, for the clean boundary in the periodic bicrystal. A bond joins atoms within 3.28 Å. An atom is disturbed if its neighbours lie, as a root mean square, over a tenth of the shortest bond from their places in either grain.", "lattice_constants_A": [3.845, 3.845, 3.845], "energy_J_m2": 1.398, "excess_volume_A3_per_A2": 0.26, "repeat's_area_A2": 22.2, "the_boundary's_plane_is": "no mirror or glide plane", "disturbed_atoms_per_nm2": 31.6, "net_bonds_missing_per_nm2": 18.0, "shortest_distances_A": {"bicrystal": {"Ir–Ir": 2.59}, "bulk": {"Ir–Ir": 2.72}}}, "its_electrons": {"method": "r²SCAN", "percent_reflected_at_0.15_eV_below_the_Fermi_level_at_it_and_0.15_eV_above": [49, 49, 49], "least_and_most_Bader_charge_e": {"between_the_crystals": {"Ir": [-0.05, 0.05]}, "in_the_lower_crystal": {"Ir": 0.0}}}, "structure": {"repeat_in_the_plane_A": [[2.7188, 0.0, 0.0], [0.0, 8.1564, 0.0]], "lower_crystal": {"fills_the_heights_below_A": 2.515, "vectors_A": [[-2.7188, 0.0, 0.0], [0.0, -8.1564, 0.0], [1.3594, -2.2657, 0.6408]], "atoms_A": [["Ir", 1.359, 8.156, 6.039]]}, "atoms_between_A": [["Ir", 0.0, 3.173, 2.833], ["Ir", 1.359, 0.907, 3.483], ["Ir", 0.0, 6.796, 4.112], ["Ir", 1.359, 4.526, 4.748], ["Ir", 0.0, 2.264, 5.413], ["Ir", 1.359, -0.011, 6.05], ["Ir", 0.0, 5.882, 6.658], ["Ir", 1.359, 3.644, 7.327], ["Ir", 0.0, 1.352, 7.969], ["Ir", 1.359, 7.216, 8.604], ["Ir", 0.0, 4.999, 9.257], ["Ir", 1.359, 2.724, 9.855], ["Ir", 0.0, 0.391, 10.492], ["Ir", 1.359, 6.341, 11.307], ["Ir", 0.0, 4.099, 11.778], ["Ir", 1.359, 1.78, 12.291], ["Ir", 0.0, 5.891, 13.799], ["Ir", 0.0, 0.368, 14.038], ["Ir", 0.0, 3.101, 14.169], ["Ir", 1.359, 4.534, 15.889], ["Ir", 1.359, 7.141, 15.869], ["Ir", 1.359, 1.708, 15.957], ["Ir", 0.0, 3.108, 17.809], ["Ir", 0.0, 5.82, 17.854], ["Ir", 0.0, 0.351, 17.842], ["Ir", 1.359, 7.17, 19.78], ["Ir", 1.359, 1.737, 19.744], ["Ir", 1.359, 4.458, 19.764], ["Ir", 0.0, 5.813, 21.69], ["Ir", 0.0, 0.384, 21.68], ["Ir", 0.0, 3.094, 21.673]], "upper_crystal": {"fills_the_heights_above_A": 22.639, "vectors_A": [[2.7188, 0.0, 0.0], [0.0, 2.7188, 0.0], [-1.3594, -1.3594, 1.9225]], "atoms_A": [["Ir", 0.0, 8.535, 17.833]]}}, "run_times": ["r²SCAN relaxation between two leads, in our DFT code (54 atoms): 10 s on one H200.", "r²SCAN transmission in our DFT code (78 atoms): 251 s on one H200.", "PBEsol transmission in our DFT code (78 atoms): 142 s on one H200.", "LAK transmission in our DFT code (78 atoms): 258 s on one H200.", "PBEsol+SOC transmission in our DFT code (78 atoms): 2,609 s on one H200."]}